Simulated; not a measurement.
{"formula": "TlCdBr2Cl", "space_group": "P4/mmm", "property": "band gap", "method": {"name": "HSE06, without phonons or spin–orbit coupling, but for the values that name the coupling", "program": "dft", "known_error": "In our tests on 150 semiconductors to which it gave 1 to 4 eV, HSE06 missed the measured gap by 0.3 eV on average, and was up to about 1 eV too narrow in ionic ones."}, "notes": ["The change that spin–orbit coupling makes to the gap is from HSE06 made self-consistent with it.", "In our tests on five halides of Tl or Pb, HSE06's gap with the coupling was 0.4 to 1.0 eV narrower than the measured one."], "structure": {"cell": {"a": 5.442, "c": 5.101}, "sites": [["Tl", "1a", 0, 0, 0], ["Cd", "1d", 0.5, 0.5, 0.5], ["Br", "2e", 0, 0.5, 0.5], ["Cl", "1c", 0.5, 0.5, 0]], "relaxed_in": "r²SCAN+rVV10", "starting_structure": "a calculated one from the Alexandria database"}, "values": {"band_gap_eV": 2.36, "gap_type": "indirect", "valence_top_at": "A", "conduction_bottom_at": "Γ", "least_direct_gap_eV": 3.21, "least_direct_gap_at": "Γ", "band_gap_with_spin_orbit_eV": 2.32, "least_direct_gap_with_spin_orbit_eV": 3.04}, "ground_state": {"method": "r²SCAN+rVV10", "program": "dft", "energy_above_hull_meV_per_atom": 80, "band_gap_eV": 1.82, "band_gap_with_spin_orbit_eV": 1.79, "magnetic_order": "none"}, "run_times": {"this_property": ["HSE06 single point with band energies, 2 runs (5 atoms): 6 s (54 k-points, bands at 2 k-points) and 7 s (36 k-points, bands at 1 k-point) on 16 vCPUs (Intel Xeon).", "HSE06+SOC single point with band energies (5 atoms, 36 k-points, bands at 1 k-point): 26 s on 16 vCPUs (Intel Xeon).", "Together these used 10 vCPU-minutes."]}}